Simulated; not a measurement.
{"formula": "LaBiOS2", "space_group": "P4/nmm", "property": "electric field gradients and quadrupole couplings", "method": {"name": "r²SCAN+rVV10", "program": "dft", "known_error": "In our tests on 74 crystals, 83 quadrupole couplings of various elements lay typically 10% from the measured ones, and within 25% four times in five, though small ones can be far off."}, "notes": ["The gradients are for atoms at rest. Vzz is the tensor's principal value of largest size. A coupling is the size of eQVzz/h, for the isotope's tabulated quadrupole moment Q (Stone, IAEA, INDC(NDS)-0833, 2021, and for Bi arXiv:2503.19488). A site's number counts its element's sites in the structure's order. The gradients are calculated with harder PAW data than usual, which can change the gradients at elements other than Bi by about a tenth.", "Spin–orbit coupling is left out, which can move the gradients at and beside Bi. In our tests it moved some heavy elements' by next to nothing, and Bi's in Bi₂Se₃ by over half.", "The remaining notes are on the crystal's structure and ground state.", "The ground state's two gaps alone don't show whether spin–orbit coupling has inverted the bands.", "Without spin–orbit coupling, the gap in r²SCAN+rVV10 of a compound of Pb, Bi or Po can be far wider than the real one, as it is in PbTe and Bi₂Te₃.", "With spin–orbit coupling a gap in r²SCAN+rVV10 is usually too narrow, unless the bands are inverted, so it needn't be nearer the real one than the gap without."], "caution": "The crystal's structure or ground state is in some doubt; see the notes after the results.", "structure": {"origin_choice": 2, "cell": {"a": 4.031, "c": 13.976}, "sites": [["La", "2c", 0.25, 0.25, 0.0895], ["Bi", "2c", 0.25, 0.25, 0.6303], ["O", "2a", 0.75, 0.25, 0], ["S", "2c", 0.25, 0.25, 0.3902], ["S", "2c", 0.25, 0.25, 0.8084]], "relaxed_in": "r²SCAN+rVV10", "starting_structure": "a calculated one from the Materials Project"}, "values": {"sites": {"La": {"Vzz_1e21_V_per_m2": 10.4, "asymmetry": 0.0, "isotope": "139La", "quadrupole_coupling_size_MHz": 51.6, "highest_NQR_line_MHz": 11.1}, "Bi": {"Vzz_1e21_V_per_m2": -60.9, "asymmetry": 0.0, "Vzz_axis": "along c (towards a neighbouring S)", "isotope": "209Bi", "quadrupole_coupling_size_MHz": 622, "highest_NQR_line_MHz": 104}, "O": {"Vzz_1e21_V_per_m2": 0.96, "asymmetry": 0.0, "isotope": "17O", "quadrupole_coupling_size_MHz": 0.593, "highest_NQR_line_MHz": 0.178}, "S1": {"Vzz_1e21_V_per_m2": -11.7, "asymmetry": 0.0, "isotope": "33S", "quadrupole_coupling_size_MHz": 19.6, "highest_NQR_line_MHz": 9.82}, "S2": {"Vzz_1e21_V_per_m2": 10.9, "asymmetry": 0.0, "isotope": "33S", "quadrupole_coupling_size_MHz": 18.3, "highest_NQR_line_MHz": 9.13}}}, "ground_state": {"method": "r²SCAN+rVV10", "program": "dft", "energy_above_hull_meV_per_atom": 0, "magnetic_order": "none"}, "notes_on_the_results": {"notes": ["By Löwdin's projections, Bi's p orbital along the axis of Vzz holds 0.81 electrons, and the two across it 0.70 each on average. These counts move charge from anions to cations, so they compare only between sites with like neighbours, and to about 0.03 electron. So small an imbalance says little about the gradient.", "The remaining notes are on the crystal's structure and ground state.", "Learned potentials relaxed some other structures of this formula and put them higher, and DFT didn't calculate them, so one may still be lower."]}, "run_times": {"this_property": ["r²SCAN+rVV10 single point with electric field gradients (10 atoms, 243 k-points, 800 eV cutoff): 36 s on 4 vCPUs (Intel Xeon).", "r²SCAN+rVV10 single point (10 atoms, 243 k-points): 10 s on 4 vCPUs (AMD EPYC).", "Together these used 3.1 vCPU-minutes."]}}